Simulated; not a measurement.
{"formula": "La2SeS2", "space_group": "P-3m1", "property": "electronic permittivity and Born charges", "method": {"name": "HSE06 perturbation theory, with the ions held, on the structure from r²SCAN+rVV10", "program": "dft", "known_error": "In our tests of HSE06 on 19 crystals without moments, the electronic permittivity was typically 2% from the measured one, and at worst 35% too low."}, "notes": ["The indices and the reflectance, at normal incidence, hold well below the gap and above the vibrations, and the polarisability is by Clausius and Mossotti's relation. A single permittivity is a mean over directions, and the single index and the reflectance follow from the mean electronic permittivity. The principal indices are listed lowest first, and the birefringence is their spread.", "Tensors have x along a and y in the plane of a and b, and a Born tensor is that of the atom at its site's listed position, with a row for each direction of the field.", "The structure's stability wasn't tested in HSE06.", "The remaining notes are on the crystal's structure and ground state.", "The gap in r²SCAN+rVV10 is typically 20 to 30% too narrow, by our tests."], "caution": "The crystal's structure or ground state is in some doubt; see the notes after the results.", "values": {"electronic_permittivity": 6.09, "refractive_index": 2.47, "principal_refractive_indices": [2.446, 2.479, 2.479], "birefringence": 0.033, "reflectance_below_the_gap": 0.179, "electronic_polarisability_Å3_per_formula_unit": 20.9, "electronic_permittivity_tensor": [[6.15, 0, 0], [0, 6.15, 0], [0, 0, 5.98]], "born_charges_e": [{"site": "La", "mean": 4.04, "tensor": [[4.21, 0, 0], [0, 4.21, 0], [0, 0, 3.69]]}, {"site": "Se", "mean": -2.67, "tensor": [[-2.79, 0, 0], [0, -2.79, 0], [0, 0, -2.44]]}, {"site": "S", "mean": -2.7, "tensor": [[-2.82, 0, 0], [0, -2.82, 0], [0, 0, -2.47]]}]}, "structure": {"cell": {"a": 4.666, "c": 7.375}, "sites": [["La", "2d", "1/3", "2/3", 0.2494], ["Se", "1a", 0, 0, 0], ["S", "2d", "1/3", "2/3", 0.6429]], "relaxed_in": "r²SCAN+rVV10", "starting_structure": "a calculated one, made by putting other elements into a structure from the Materials Project or the Crystallography Open Database and relaxing it with the learned potential PET-OMat"}, "ground_state": {"method": "r²SCAN+rVV10", "program": "dft", "energy_above_hull_meV_per_atom": 34, "magnetic_order": "none"}, "notes_on_the_results": {"notes": ["The remaining notes are on the crystal's structure and ground state.", "The crystal lies 34 meV per atom above another structure of this formula, one from our own calculations in space group Pnma."]}, "run_times": {"this_property": ["HSE06 single point (5 atoms, 36 k-points): 9 s on 16 vCPUs (Intel Xeon).", "HSE06 DFPT permittivity and Born charges with their ground state (5 atoms, 36 k-points, further k-points of its own for the field's response): 26 s on 16 vCPUs (AMD EPYC).", "Together these used 9.3 vCPU-minutes."]}}